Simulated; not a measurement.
{"series": "Responses to fields and strains: Hf0.5Zr0.5O2 with 2n La on cation sites and n W on cation sites, in a cell of 32 formula units, stress-free", "what_changes": "the number n", "about": "These values are gathered from the members' own records, and the series may have further members that aren't given here. A pair of members is compared in the methods that have both. The methods disagree on it if two put it in opposite orders, each by more than any stated margin, and it's otherwise too close to tell if one is within that margin. Signs are counted likewise. A percentage is null where the mean size is within the margin. Agreement between methods doesn't show that they're right.", "quantities": [{"quantity": "the polar phase's mean static permittivity", "methods_and_checks": ["DFT, for one domain at 0 K, from structures that the learned potential PET-MAD proposed. Each functional has its own relaxations. Against measurements, the static permittivity of stress-free cells in r²SCAN+rVV10 had errors of −31 to +145% (8 values) in HfO2 and its alloys and −11 to +27% (6 values) in ZrO2 and its alloys."], "members": [{"member": "n = 0 (Hf16Zr16O64)", "r²SCAN+rVV10": 22.9, "r²SCAN": 23.6, "PBEsol": 24.2, "LDA": 22.7, "HSE06": 22.7}, {"member": "n = 1 (Zr15Hf14La2WO64)", "r²SCAN+rVV10": 25.2, "r²SCAN": 26.7, "PBEsol": 26.7, "LDA": 24.9, "HSE06": 26.1}, {"member": "n = 2 (Hf13Zr13La4W2O64)", "r²SCAN+rVV10": 28.1, "r²SCAN": 30.3, "PBEsol": 29.5, "LDA": 29.3, "HSE06": 29.2}], "agreement": {"margin": 0.3, "all methods": {"on_each_member's_sign": {"agree": 3, "disagree": 0}, "on_each_pair's_order": {"agree": 3, "disagree": 0}}, "r²SCAN against r²SCAN+rVV10": {"on_each_member's_sign": {"agree": 3, "disagree": 0}, "on_each_pair's_order": {"agree": 3, "disagree": 0}, "mean_difference": 1.47, "mean_absolute_difference_as_percent_of_the_mean_size": 5.8, "mean_absolute_difference_in_changes_between_members_as_percent_of_their_mean_size": 28.8}, "PBEsol against r²SCAN+rVV10": {"on_each_member's_sign": {"agree": 3, "disagree": 0}, "on_each_pair's_order": {"agree": 3, "disagree": 0}, "mean_difference": 1.4, "mean_absolute_difference_as_percent_of_the_mean_size": 5.5, "mean_absolute_difference_in_changes_between_members_as_percent_of_their_mean_size": 3.8}, "LDA against r²SCAN+rVV10": {"on_each_member's_sign": {"agree": 3, "disagree": 0}, "on_each_pair's_order": {"agree": 3, "disagree": 0}, "mean_difference": 0.233, "mean_absolute_difference_as_percent_of_the_mean_size": 2.2, "mean_absolute_difference_in_changes_between_members_as_percent_of_their_mean_size": 28.8}, "HSE06 against r²SCAN+rVV10": {"on_each_member's_sign": {"agree": 3, "disagree": 0}, "on_each_pair's_order": {"agree": 3, "disagree": 0}, "mean_difference": 0.6, "mean_absolute_difference_as_percent_of_the_mean_size": 2.9, "mean_absolute_difference_in_changes_between_members_as_percent_of_their_mean_size": 25.0}}}, {"quantity": "the polar phase's e33, in C/m²", "methods_and_checks": ["DFT, for one domain at 0 K, from structures that the learned potential PET-MAD proposed. Each functional has its own relaxations. Signs are for an axis along the polarisation, as counted from the fluorite structure. This quantity wasn't checked against measurements in HfO2 or ZrO2."], "members": [{"member": "n = 0 (Hf16Zr16O64)", "r²SCAN+rVV10": -1.52, "r²SCAN": -1.37, "PBEsol": -1.44, "LDA": -1.61, "HSE06": -1.35}, {"member": "n = 1 (Zr15Hf14La2WO64)", "r²SCAN+rVV10": -1.75, "r²SCAN": -1.76, "PBEsol": -1.62, "LDA": -1.79, "HSE06": -1.88}, {"member": "n = 2 (Hf13Zr13La4W2O64)", "r²SCAN+rVV10": -1.96, "r²SCAN": -1.93, "PBEsol": -1.75, "LDA": -1.84, "HSE06": -1.83}], "agreement": {"margin": 0.015, "all methods": {"on_each_member's_sign": {"agree": 3, "disagree": 0}, "on_each_pair's_order": {"agree": 2, "disagree": 1}}, "r²SCAN against r²SCAN+rVV10": {"on_each_member's_sign": {"agree": 3, "disagree": 0}, "on_each_pair's_order": {"agree": 3, "disagree": 0}, "mean_difference": 0.0567, "mean_absolute_difference_as_percent_of_the_mean_size": 3.6, "mean_absolute_difference_in_changes_between_members_as_percent_of_their_mean_size": 36.4}, "PBEsol against r²SCAN+rVV10": {"on_each_member's_sign": {"agree": 3, "disagree": 0}, "on_each_pair's_order": {"agree": 3, "disagree": 0}, "mean_difference": 0.14, "mean_absolute_difference_as_percent_of_the_mean_size": 8.0, "mean_absolute_difference_in_changes_between_members_as_percent_of_their_mean_size": 29.5}, "LDA against r²SCAN+rVV10": {"on_each_member's_sign": {"agree": 3, "disagree": 0}, "on_each_pair's_order": {"agree": 3, "disagree": 0}, "mean_difference": -0.00333, "mean_absolute_difference_as_percent_of_the_mean_size": 4.8, "mean_absolute_difference_in_changes_between_members_as_percent_of_their_mean_size": 47.7}, "HSE06 against r²SCAN+rVV10": {"on_each_member's_sign": {"agree": 3, "disagree": 0}, "on_each_pair's_order": {"agree": 2, "disagree": 1}, "mean_difference": 0.0567, "mean_absolute_difference_as_percent_of_the_mean_size": 8.2, "mean_absolute_difference_in_changes_between_members_as_percent_of_their_mean_size": 68.2}}}, {"quantity": "the polar phase's d33 with its plane clamped, in pm/V", "methods_and_checks": ["DFT, for one domain at 0 K, from structures that the learned potential PET-MAD proposed. Each functional has its own relaxations. Signs are for an axis along the polarisation, as counted from the fluorite structure. This quantity wasn't checked against measurements in HfO2 or ZrO2."], "members": [{"member": "n = 0 (Hf16Zr16O64)", "r²SCAN+rVV10": -3.88, "r²SCAN": -3.48, "PBEsol": -3.82, "LDA": -4.16, "HSE06": -3.32}, {"member": "n = 1 (Zr15Hf14La2WO64)", "r²SCAN+rVV10": -4.9, "r²SCAN": -4.95, "PBEsol": -4.66, "LDA": -5.0, "HSE06": -5.36}, {"member": "n = 2 (Hf13Zr13La4W2O64)", "r²SCAN+rVV10": -6.28, "r²SCAN": -6.82, "PBEsol": -5.65, "LDA": -5.74, "HSE06": -5.86}], "agreement": {"margin": 0.05, "all methods": {"on_each_member's_sign": {"agree": 3, "disagree": 0}, "on_each_pair's_order": {"agree": 3, "disagree": 0}}, "r²SCAN against r²SCAN+rVV10": {"on_each_member's_sign": {"agree": 3, "disagree": 0}, "on_each_pair's_order": {"agree": 3, "disagree": 0}, "mean_difference": -0.0633, "mean_absolute_difference_as_percent_of_the_mean_size": 6.6, "mean_absolute_difference_in_changes_between_members_as_percent_of_their_mean_size": 39.2}, "PBEsol against r²SCAN+rVV10": {"on_each_member's_sign": {"agree": 3, "disagree": 0}, "on_each_pair's_order": {"agree": 3, "disagree": 0}, "mean_difference": 0.31, "mean_absolute_difference_as_percent_of_the_mean_size": 6.2, "mean_absolute_difference_in_changes_between_members_as_percent_of_their_mean_size": 23.7}, "LDA against r²SCAN+rVV10": {"on_each_member's_sign": {"agree": 3, "disagree": 0}, "on_each_pair's_order": {"agree": 3, "disagree": 0}, "mean_difference": 0.0533, "mean_absolute_difference_as_percent_of_the_mean_size": 6.1, "mean_absolute_difference_in_changes_between_members_as_percent_of_their_mean_size": 34.2}, "HSE06 against r²SCAN+rVV10": {"on_each_member's_sign": {"agree": 3, "disagree": 0}, "on_each_pair's_order": {"agree": 3, "disagree": 0}, "mean_difference": 0.173, "mean_absolute_difference_as_percent_of_the_mean_size": 9.6, "mean_absolute_difference_in_changes_between_members_as_percent_of_their_mean_size": 42.5}}}, {"quantity": "the tetragonal phase's mean static permittivity", "methods_and_checks": ["DFT, for one domain at 0 K, from structures that the learned potential PET-MAD proposed. Each functional has its own relaxations. Against measurements, the static permittivity of stress-free cells in r²SCAN+rVV10 had errors of −31 to +145% (8 values) in HfO2 and its alloys and −11 to +27% (6 values) in ZrO2 and its alloys."], "members": [{"member": "n = 0 (Hf16Zr16O64)", "r²SCAN+rVV10": 60.2, "r²SCAN": 77.3, "PBEsol": 63.4, "LDA": 46.2, "HSE06": 62.9}, {"member": "n = 1 (Zr15Hf14La2WO64)", "note": "In PBEsol and HSE06 the tetragonal cell has distorted with the cell's own period, and only 72 to 76% of the Hf and Zr that could have eight bonds keep them. That can halve its permittivity. The other methods are in a less distorted form.", "r²SCAN+rVV10": 40.0, "r²SCAN": 44.2, "PBEsol": 40.4, "LDA": 39.6, "HSE06": 40.5}, {"member": "n = 2 (Hf13Zr13La4W2O64)", "note": "In every method the tetragonal cell has distorted with the cell's own period, and only 27 to 35% of the Hf and Zr that could have eight bonds keep them. That can halve its permittivity.", "r²SCAN+rVV10": 33.0, "r²SCAN": 32.1, "PBEsol": 36.0, "LDA": 38.3}], "agreement": {"margin": 0.5, "all methods": {"on_each_member's_sign": {"agree": 3, "disagree": 0}, "on_each_pair's_order": {"agree": 3, "disagree": 0}}, "r²SCAN against r²SCAN+rVV10": {"on_each_member's_sign": {"agree": 3, "disagree": 0}, "on_each_pair's_order": {"agree": 3, "disagree": 0}, "mean_difference": 6.8, "mean_absolute_difference_as_percent_of_the_mean_size": 16.7, "mean_absolute_difference_in_changes_between_members_as_percent_of_their_mean_size": 66.2}, "PBEsol against r²SCAN+rVV10": {"on_each_member's_sign": {"agree": 3, "disagree": 0}, "on_each_pair's_order": {"agree": 3, "disagree": 0}, "mean_difference": 2.2, "mean_absolute_difference_as_percent_of_the_mean_size": 5.0, "mean_absolute_difference_in_changes_between_members_as_percent_of_their_mean_size": 10.3}, "LDA against r²SCAN+rVV10": {"on_each_member's_sign": {"agree": 3, "disagree": 0}, "on_each_pair's_order": {"agree": 3, "disagree": 0}, "mean_difference": -3.03, "mean_absolute_difference_as_percent_of_the_mean_size": 14.8, "mean_absolute_difference_in_changes_between_members_as_percent_of_their_mean_size": 71.0}, "HSE06 against r²SCAN+rVV10": {"on_each_member's_sign": {"agree": 2, "disagree": 0}, "on_each_pair's_order": {"agree": 1, "disagree": 0}, "mean_difference": 1.6, "mean_absolute_difference_as_percent_of_the_mean_size": 3.2, "mean_absolute_difference_in_changes_between_members_as_percent_of_their_mean_size": 10.9}}}, {"quantity": "the monoclinic phase's mean static permittivity", "methods_and_checks": ["DFT, for one domain at 0 K, from structures that the learned potential PET-MAD proposed. Each functional has its own relaxations. Against measurements, the static permittivity of stress-free cells in r²SCAN+rVV10 had errors of −31 to +145% (8 values) in HfO2 and its alloys and −11 to +27% (6 values) in ZrO2 and its alloys."], "members": [{"member": "n = 0 (Hf16Zr16O64)", "r²SCAN+rVV10": 18.5, "r²SCAN": 18.8, "PBEsol": 19.4, "LDA": 18.5, "HSE06": 18.1}, {"member": "n = 1 (Zr15Hf14La2WO64)", "r²SCAN+rVV10": 20.2, "r²SCAN": 21.1, "PBEsol": 21.1, "LDA": 19.9, "HSE06": 20.6}, {"member": "n = 2 (Hf13Zr13La4W2O64)", "note": "In every method the monoclinic cell lies 34 to 41% of the way from the pure phase to the tetragonal phase, so its permittivity can be far from an undistorted one's. The monoclinic phase's ions don't respond linearly to fields of ±1 MV/cm in r²SCAN+rVV10, so its linear values may hold only for much smaller ones.", "r²SCAN+rVV10": 32.9, "r²SCAN": 29.7, "PBEsol": 27.7, "LDA": 25.5, "HSE06": 26.1}], "agreement": {"margin": 0.3, "all methods": {"on_each_member's_sign": {"agree": 3, "disagree": 0}, "on_each_pair's_order": {"agree": 3, "disagree": 0}}, "r²SCAN against r²SCAN+rVV10": {"on_each_member's_sign": {"agree": 3, "disagree": 0}, "on_each_pair's_order": {"agree": 3, "disagree": 0}, "mean_difference": -0.667, "mean_absolute_difference_as_percent_of_the_mean_size": 6.1, "mean_absolute_difference_in_changes_between_members_as_percent_of_their_mean_size": 28.5}, "PBEsol against r²SCAN+rVV10": {"on_each_member's_sign": {"agree": 3, "disagree": 0}, "on_each_pair's_order": {"agree": 3, "disagree": 0}, "mean_difference": -1.13, "mean_absolute_difference_as_percent_of_the_mean_size": 9.8, "mean_absolute_difference_in_changes_between_members_as_percent_of_their_mean_size": 42.4}, "LDA against r²SCAN+rVV10": {"on_each_member's_sign": {"agree": 3, "disagree": 0}, "on_each_pair's_order": {"agree": 3, "disagree": 0}, "mean_difference": -2.57, "mean_absolute_difference_as_percent_of_the_mean_size": 10.8, "mean_absolute_difference_in_changes_between_members_as_percent_of_their_mean_size": 51.4}, "HSE06 against r²SCAN+rVV10": {"on_each_member's_sign": {"agree": 3, "disagree": 0}, "on_each_pair's_order": {"agree": 3, "disagree": 0}, "mean_difference": -2.27, "mean_absolute_difference_as_percent_of_the_mean_size": 10.6, "mean_absolute_difference_in_changes_between_members_as_percent_of_their_mean_size": 50.0}}}]}